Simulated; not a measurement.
{"formula": "Mn3AlO6", "space_group": "P-1", "property": "relaxed structure and formation energy", "method": {"name": "r²SCAN+U (U = 1.7 eV on Mn)", "program": "dft", "known_error": "On oxides and halides with a U in our tests, it missed measured formation enthalpies by 0.03 eV per atom and volumes by 1% on average. Its competing phases and elements may have used any of our builds. Put on one zero, their energies agreed within 0.13 meV per atom in nine of ten, but about one magnetic run in fifty ended in another state."}, "notes": ["The hull is built from a list of measured and predicted phases of these elements, in the same method. Most of those were relaxed by a learned potential and then loosely by DFT, which in a few left the potential's cell as it was.", "The energies of the metals with a U, and of O₂, F₂ and Cl₂, each have a shift that is fitted to measured formation enthalpies.", "The states at the Fermi level are averaged over about 0.1 eV.", "A label such as Mn1 counts that element's sites, in the structure's order.", "The formation energy is relative to Mn's fitted energy, fcc Al and O₂'s fitted energy.", "r²SCAN+U can choose the wrong magnetic order, or give one to a crystal that really has none."], "caution": "Some of these results are doubtful; see the notes after them.", "structure": {"cell": {"a": 5.812, "b": 5.941, "c": 14.533, "alpha": 86.54, "beta": 89.28, "gamma": 60.91}, "sites": [["Mn", "1a", 0, 0, 0], ["Mn", "1c", 0, 0.5, 0], ["Mn", "1d", 0.5, 0, 0], ["Mn", "1h", 0.5, 0.5, 0.5], ["Mn", "2i", 0.1467, 0.1967, 0.1749], ["Mn", "2i", 0.1724, 0.6481, 0.6643], ["Mn", "2i", 0.3164, 0.3482, 0.3369], ["Mn", "2i", 0.3172, 0.8564, 0.3326], ["Al", "2i", 0.177, 0.161, 0.5549], ["Al", "2i", 0.4918, 0.5015, 0.1306], ["O", "2i", 0.0036, 0.0541, 0.2638], ["O", "2i", 0.0089, 0.4897, 0.2704], ["O", "2i", 0.1602, 0.1831, 0.9446], ["O", "2i", 0.1614, 0.6799, 0.4096], ["O", "2i", 0.1697, 0.6621, 0.9054], ["O", "2i", 0.1753, 0.1833, 0.4319], ["O", "2i", 0.3192, 0.3404, 0.0914], ["O", "2i", 0.3343, 0.8261, 0.0763], ["O", "2i", 0.3438, 0.82, 0.5924], ["O", "2i", 0.3464, 0.3239, 0.5945], ["O", "2i", 0.4362, 0.0516, 0.2613], ["O", "2i", 0.4714, 0.5161, 0.2526]], "relaxed_in": "r²SCAN+U (U = 1.7 eV on Mn)", "before_relaxation": {"source": "a calculated one from the Materials Project", "space_group": "C2/m", "cell": {"a": 10.434, "b": 5.919, "c": 14.781, "beta": 91.79}, "sites": [["Mn", "2a", 0, 0, 0], ["Mn", "2d", 0, 0.5, 0.5], ["Mn", "4e", 0.25, 0.25, 0], ["Mn", "4i", 0.1641, 0, 0.173], ["Mn", "4i", 0.3309, 0, 0.3326], ["Mn", "8j", 0.0844, 0.2439, 0.3355], ["Al", "4i", 0.1657, 0, 0.5542], ["Al", "4i", 0.4981, 0, 0.8693], ["O", "4i", 0.0167, 0, 0.2672], ["O", "4i", 0.1625, 0, 0.9442], ["O", "4i", 0.1658, 0, 0.4333], ["O", "4i", 0.3347, 0, 0.5931], ["O", "4i", 0.3367, 0, 0.0819], ["O", "4i", 0.4991, 0, 0.251], ["O", "8j", 0.0824, 0.254, 0.5924], ["O", "8j", 0.0844, 0.2448, 0.0913], ["O", "8j", 0.2358, 0.2163, 0.2605]]}}, "values": {"formation_energy_eV_per_atom": -2.274, "energy_above_hull_meV_per_atom": 89, "band_gap_eV": 0.0, "states_at_fermi_level_per_eV_per_atom": 0.11, "unenhanced_sommerfeld_coefficient_mJ_per_K2_per_mol_of_atoms": 0.26, "density_g_per_cm3": 4.37, "volume_Å3_per_atom": 10.94, "magnetic_order": "ferrimagnetic", "kind_of_order_is_decided_in_this_method": false, "net_moment_μB_per_formula_unit": 5.5, "dimensions_of_bonding": 3, "is_polar": false, "nearest_neighbours_Å": {"Al–O": 1.78, "Mn–O": 1.82}, "neighbours": {"Mn1 and Mn3": "6 O (4 at 1.89 to 2.01 and 2 at 2.28 to 2.30 Å) [MnO₆ octahedron, uneven bonds, angles 81 to 99°]", "Mn2, Mn6 and Mn8": "6 O at 1.84 to 2.30 Å [MnO₆ octahedron, uneven bonds, angles 84 to 100°]", "Mn4": "6 O (2 at 2.12, 2 at 2.14 and 2 at 2.20 Å) [MnO₆ octahedron, angles 84 to 96°]", "Mn5": "6 O (5 at 1.90 to 2.12 and 1 at 2.47 Å) [MnO₆ octahedron, uneven bonds, angles 80 to 99°]", "Mn7": "6 O at 1.82 to 2.08 Å [MnO₆ octahedron, uneven bonds, angles 87 to 94°]", "Al1 and Al2": "4 O at 1.78 to 1.82 Å [AlO₄ tetrahedron]", "O1 and O3": "3 Mn at 1.88 to 1.92 Å", "O2": "3 Mn (1 at 1.82, 1 at 1.84 and 1 at 2.12 Å, the nearest two 101° apart)", "O4, O5, O6, O7, O10 and O12": "1 Al at 1.78 to 1.81 Å and 3 Mn at 1.97 to 2.30 Å", "O8": "1 Al at 1.82 Å and 3 Mn (2 at 2.01 and 1 at 2.47 Å)", "O9": "1 Al at 1.82 Å and 3 Mn (2 at 1.99 and 1 at 2.20 Å)", "O11": "3 Mn (1 at 1.87, 1 at 1.91 and 1 at 1.95 Å)"}, "shortest_distances_of_other_pairs_Å": {"Mn–Mn": 2.81, "Mn–Al": 3.33, "Al–Al": 3.68}, "lowest_mixture_of_other_formulas": [{"formula": "Mn2O3", "space_group": "Pbca", "share_of_atoms": 0.75, "formation_energy_eV_per_atom": -2.018, "structure_is_from": "the Materials Project"}, {"formula": "Al2O3", "space_group": "R-3c", "share_of_atoms": 0.25, "formation_energy_eV_per_atom": -3.397, "structure_is_from": "the Materials Project"}], "energy_above_that_mixture_meV_per_atom": 89}, "notes_on_the_results": {"notes": ["A learned potential took the relaxation's first steps, and DFT finished it.", "Another order lies too close to the ground state for the kind of order to be decided.", "Through its 6 O, each Mn shares edges with 6 Mn, and corners with 3 to 6 Al. Through its 4 O, each Al shares corners with 12 Mn.", "No other structure of this formula was found to lie lower.", "Occupations of the d shells' natural orbitals, out of 1 for each spin, with U = 1.7 eV on Mn: Mn2, majority 1.00, 0.99 × 3, 0.46 and minority 0.25, 0.16, 0.08, 0.07, 0.05; Mn4, majority 0.99 × 5 and minority 0.11, 0.10, 0.03 × 3; Mn1, majority 1.00 × 2, 0.99 × 2, 0.47 and minority 0.25, 0.14, 0.08, 0.07, 0.05; Mn3, majority 1.00 × 2, 0.99 × 2, 0.47 and minority 0.25, 0.14, 0.08, 0.06, 0.05. Other sites are left out.", "The electrons with a U may settle in several states, and this is the lowest that a search found in this cell.", "Its Fermi level lies about 0.3 eV below a gap of about 0.4 eV, with 1 hole between them for every 40 atoms.", "The crystal comes out as a metal with its U, which suits insulators: a U favours moments, and an order of charges or orbitals that would open a gap can be missed.", "r²SCAN+U can leave a compound of trivalent Mn without a gap, and in another magnetic order, where the real one is an insulating antiferromagnet.", "The search for its ground state included starts in which octahedra of Mn had been given a Jahn–Teller distortion, and the lowest state came from those. Other distortions weren't searched for, so the crystal may be unstable against one.", "Its competing phases had fewer starts in their searches, so one with Mn may have a lower state too, which would raise the energy above the hull."]}, "run_times": {"relaxation_and_ground_state": ["The learned potential PET-OMat, first guess at the structure, which DFT may not use (40 atoms): 12 s on 4 vCPUs (AMD EPYC).", "r²SCAN+U single point, 93 runs (spin-polarised): from 7 s (40 atoms, 15 k-points, light settings) to 3.5 min (40 atoms, 72 k-points, light settings) on 16 vCPUs, summing to 69 min.", "r²SCAN+U search for the lowest filling of the orbitals, 3 runs (40 atoms, 9 k-points, spin-polarised, light settings): 37 s to 2.9 min each on 4 vCPUs (Intel Xeon), summing to 5.9 min.", "r²SCAN+U search for the lowest filling of the orbitals (40 atoms, 9 k-points, spin-polarised, light settings): 43 s on 16 vCPUs (Intel Xeon).", "r²SCAN+U relaxation, 2 runs (40 atoms, 98 k-points, spin-polarised, 7 steps): 76 s to 1.8 min each on 16 vCPUs.", "r²SCAN+U single point, 107 runs (spin-polarised): from 15 s (40 atoms, 16 k-points, light settings) to 4.8 min (40 atoms, 225 k-points) on 16 vCPUs (Intel Xeon), summing to 2.2 h.", "r²SCAN+U single point (40 atoms, 24 k-points, spin-polarised): 67 s on 4 vCPUs (Intel Xeon).", "r²SCAN+U relaxation, 10 runs (40 atoms, spin-polarised): from 3.0 min (112 k-points, 7 steps) to 9.6 min (112 k-points, 10 steps) on 16 vCPUs (Intel Xeon), summing to 59 min.", "r²SCAN+U single point with band energies, 3 runs (40 atoms, 225 k-points, spin-polarised): from 4.2 min (bands at 69 k-points) to 7.5 min (bands at 148 k-points) on 16 vCPUs (Intel Xeon), summing to 17 min.", "Together these used 76 vCPU-hours."]}}